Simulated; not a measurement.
{"formula": "InRh5S8", "space_group": "F-43m", "property": "orbital make-up of the electronic states", "method": {"name": "r²SCAN, with Löwdin's projections of the states", "program": "our DFT code", "known_error": "In our tests on 61 crystals, our DFT code and VASP agreed within 0.05 eV on a centre and 1 point on a share nine times in ten, but another choice of orbitals often changes a share by 10 to 60% of itself, and typically moves a centre by 0.1 eV, or by 0.3 for an early metal's d and 0.7 for a metal's p."}, "notes": ["Our DFT code projects the states on free atoms' orbitals, made orthogonal by Löwdin's method, and our own script averages over energy, so counts and shares are approximate.", "A shell's centre is the mean energy of the middle 80% of its filled states, over all its element's atoms, and its marks are the means around their 10% and 90% points. Its count includes its share of the bonds, so a formally empty shell has one too.", "Energies are from the Fermi level, and states are counted down to −12 eV, or −17 for In 5s, In 5p and S 3p. A shell may have gaps between its marks, so its centre is a mean and needn't be a level. Weight in a distant band can pull a mark far out, and the centre too.", "Densities of states are of both spins, and are converged to about 5%, except beside narrow peaks and in dips. Those at the Fermi level are averaged over about 0.1 eV, so beside a steep edge they take in its tail.", "The rest of the states lies in shells that aren't named, such as most elements' outer s, or in no orbital, as between the atoms. Most metals' empty p shells aren't projected on, so their neighbours' counts and shares take in part of that weight.", "These states are calculated without spin–orbit coupling, which would split In 5p.", "The remaining notes are on the crystal's structure and ground state.", "r²SCAN can give a metal moments that are too large, or that the real one lacks, and can choose the wrong order."], "caution": "Some of these results are doubtful; see the notes after them.", "values": {"filled_shells": {"In 5s": {"electrons_per_atom": 1.0, "centre_eV": -7.2, "lower_mark_eV": -14.3, "upper_mark_eV": -2.4}, "In 5p": {"electrons_per_atom": 1.6, "centre_eV": null, "lower_mark_eV": null, "upper_mark_eV": -1.4}, "Rh 4d": {"electrons_per_atom": 7.9, "centre_eV": -2.82, "lower_mark_eV": -5.6, "upper_mark_eV": -0.9}, "S 3p": {"electrons_per_atom": 4.4, "centre_eV": -4.3, "lower_mark_eV": -6.4, "upper_mark_eV": -1.3}}, "states_at_the_fermi_level_per_eV_per_atom": 0.11, "mean_states_per_eV_per_atom_in_ranges_from_the_fermi_level": {"−1.5 to 0 eV": 0.62, "−0.3 to 0 eV": 0.49, "0 to 0.3 eV": 0.14, "0 to 1.5 eV": 0.29}, "shares_at_the_fermi_level_percent": {"Rh 4d": 57, "S 3p": 32, "In 5p": 2, "the rest": 9}, "states_at_the_fermi_level_per_eV_per_atom_of_its_element": {"In 5s": 0.003, "In 5p": 0.024, "Rh 4d": 0.18, "S 3p": 0.063}}, "structure": {"cell": {"a": 10.049}, "sites": [["In", "4a", 0, 0, 0], ["Rh", "4c", 0.25, 0.25, 0.25], ["Rh", "16e", 0.6226, 0.6226, 0.6226], ["S", "16e", 0.3865, 0.3865, 0.3865], ["S", "16e", 0.8586, 0.8586, 0.8586]], "relaxed_in": "r²SCAN", "starting_structure": "a calculated one from the Alexandria database"}, "ground_state": {"method": "r²SCAN", "program": "our DFT code", "energy_above_hull_meV_per_atom": 57, "magnetic_order": "ferromagnetic"}, "notes_on_the_results": {"notes": ["Part of In 5p lies far down, among the s bands, which pull its lower mark down to −14.3 eV, and can pull its centre too, which comes out at −6.76 eV, so neither is given as a value.", "Averaged over about 0.1 eV, the curve that gives the ranges' means has 0.207 at its own Fermi level, so the figures at the Fermi level depend much on how the states are smeared and sampled.", "Within 1.5 eV of the Fermi level the density of states, per eV and atom and averaged over about 0.1 eV, is highest (1.05) at −1.35 eV. Within 1.5 eV of the Fermi level it is lowest (0.051) at +0.75 eV.", "The remaining notes are on the crystal's structure and ground state.", "A distortion to a lower symmetry strains the crystal by up to 1.9% and shifts atoms by up to 0.08 Å, which is averaged out in the structure that is given.", "The ground state's bands, in r²SCAN, touch or overlap only slightly, and that functional can close a real gap.", "The ground state leaves out spin–orbit coupling, which is strong on Rh, and can change or remove the moments, and with them the order and any gap."]}, "run_times": {"this_property": ["Our DFT code, r²SCAN single point with density of states (14 atoms, 7×7×7 k-mesh, 13×13×13 k-mesh for the density of states, spin-polarised): 5.5 min on 16 vCPUs (AMD EPYC)."]}}